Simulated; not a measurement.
{"formula": "Sr4MnP4", "space_group": "P4_2/nmc", "property": "magnetocrystalline anisotropy and orbital moments", "method": {"name": "r²SCAN with spin–orbit coupling, in the projected form, by second variation, summed by tetrahedra", "program": "dft", "known_error": "On 20 ferromagnetic metals in our tests, given their measured structures and orders, it had the measured easy direction for 16 and the anisotropy constant within a factor of two for 10, but another order can reverse its sign. r²SCAN has no unique form for spins that can tilt. On 60 random magnets with small cells, in the DFT code but with smearing, older PAW data and coarser k-meshes, the spin–orbit part in its multicollinear form, which we trust less, differed from the projected form's by a median of 21%, and had the other sign for 6. In the projected form, second variation came within 10% of self-consistent runs for 56 of the 58 of those that had both."}, "notes": ["The anisotropy is for 0 K, and includes the dipolar energy.", "The remaining notes are on the crystal's structure and ground state.", "r²SCAN+rVV10 can give a metal moments that are too large, or that the real one lacks, and can choose the wrong order."], "structure": {"origin_choice": 2, "cell": {"a": 8.734, "c": 6.337}, "sites": [["Sr", "8g", 0.25, 0.0215, 0.5704], ["Mn", "2a", 0.75, 0.25, 0.75], ["P", "8g", 0.25, 0.5257, 0.0567]], "relaxed_in": "r²SCAN+rVV10", "starting_structure": "a calculated one from the Alexandria database"}, "values": {"anisotropy_constant_MJ_per_m3": 0.1, "anisotropy_energy_meV_per_magnetic_atom": 0.16, "easy_axis": "c", "direction_is_clear_of_the_k_point_error": true, "spin_magnetisation_T": 0.14}, "ground_state": {"method": "r²SCAN+rVV10", "program": "dft", "energy_above_hull_meV_per_atom": 90, "magnetic_order": "ferromagnetic"}, "notes_on_the_results": {"notes": ["Spin–orbit coupling is added to the collinear state by second variation. In r²SCAN the spin moments within atomic spheres are Mn 3.05, P −0.09 μB.", "The easy axis is c. Spins at right angles to it, along a, cost 0.155 meV per magnetic atom more, so K = 0.103 MJ/m³, to within about 0.001 from the k-points and how they are summed.", "In meV per magnetic atom, the energy along a less that along c is made of +0.149 from spin–orbit coupling in second variation with smearing, +0.002 from removing the smearing and +0.005 from the dipolar fields between the atoms (without a sample's shape). Half the change in each element's spin–orbit energy is Sr −0.007, Mn +0.140, P +0.015. That splits what two elements cause together equally between them, and would add up to the first part if second order were exact.", "Orbital moments projected on orthogonalised (Löwdin) atomic orbitals are all under 0.002 μB.", "The anisotropy field 2|K|/M would be 1.79 T and the hardness 2.49, but no field, magnetic hardness or energy product is given as a value where μ₀M is under 0.2 T.", "The dipolar part is summed over the spin density of the run without spin–orbit coupling. It leaves out each atom's field on itself, taking an atom to be all the points that lie nearest to it. With touching spheres as the atoms, it would be +0.007 meV per magnetic atom, in place of +0.005.", "In its projected form, r²SCAN sees the spin density only along the direction that is being tested, so a tilt of the spins away from that direction has no exchange field.", "The finest k-mesh has 864 points. The directions' energies are summed on it by tetrahedra, which have no smearing but converge more slowly with the k-mesh. The density, the spin and orbital moments and the elements' shares have a Gaussian smearing of 0.1 eV. The PAW data and the cutoff, of 528 eV, are the defaults of the DFT code."]}, "run_times": {"this_property": ["r²SCAN single point (18 atoms, 108 k-points, spin-polarised): 43 s on 8 vCPUs (Intel Xeon).", "NumPy and SciPy, dipolar sum over the spin density: 25 s on 8 vCPUs (Intel Xeon).", "r²SCAN single point with force-theorem magnetic anisotropy, continued from the converged state (18 atoms, 108 k-points, 864-point k-mesh for the non-self-consistent bands, spin-polarised): 7.2 min on 8 vCPUs (Intel Xeon).", "Together these used 67 vCPU-minutes."]}}